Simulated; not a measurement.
{"formula": "CaHo2S4", "space_group": "Pnma", "property": "Bader charges", "method": {"name": "r²SCAN, with Bader's analysis of the density", "program": "our DFT code", "known_error": "In our tests on ten compounds of lanthanides with 4f in the core, our DFT code's charge on the lanthanide was 0.03 to 0.08 e higher than VASP's, and no other element's differed by more."}, "notes": ["Sites are numbered by element in the order of the structure's list, and are given only where an element's atoms differ by 0.05 e or more.", "A Bader charge is not an oxidation state: in a salt it's usually smaller, and in an alloy it also counts how the atoms share the space.", "Our own script averages the atoms' charges, and gives any maximum of the density on a bond between two like atoms of a non-metal or metalloid to those atoms.", "The remaining notes are on the crystal's structure and ground state.", "Ho is calculated as trivalent, with its 4f electrons held in the core, so their moment and levels are left out. Its PAW file is pslibrary's, regenerated with an added f projector that was set by agreement with VASP.", "The gap in r²SCAN is typically 20 to 30% too narrow, by our tests."], "caution": "The crystal's structure or ground state is in some doubt; see the notes after the results.", "values": {"mean_charges_e": {"Ca": 1.55, "Ho": 1.98, "S": -1.38}, "charges_of_unlike_sites_e": {"S1": -1.4, "S2": -1.38, "S3": -1.38, "S4": -1.35}, "mean_basin_volumes_Å3": {"Ca": 13.7, "Ho": 15.2, "S": 29.9}}, "structure": {"cell": {"a": 12.915, "b": 3.877, "c": 13.076}, "sites": [["Ca", "4c", 0.1306, 0.25, 0.0823], ["Ho", "4c", 0.3537, 0.25, 0.2972], ["Ho", "4c", 0.3925, 0.25, 0.9165], ["S", "4c", 0.0295, 0.25, 0.8821], ["S", "4c", 0.243, 0.25, 0.4741], ["S", "4c", 0.2823, 0.25, 0.7375], ["S", "4c", 0.4663, 0.25, 0.1174]], "relaxed_in": "r²SCAN", "starting_structure": "a calculated one from the Materials Project"}, "ground_state": {"method": "r²SCAN", "program": "our DFT code", "energy_above_hull_meV_per_atom": 0, "magnetic_order_without_4f_moments": "none"}, "notes_on_the_results": {"notes": ["The remaining notes are on the crystal's structure and ground state.", "Learned potentials relaxed some other structures of this formula and put them higher, and DFT didn't calculate them, so one may still be lower."]}, "run_times": {"this_property": ["Our DFT code, r²SCAN single point with Bader charges (28 atoms, 56 k-points): 19 s on 16 vCPUs (AMD EPYC)."]}}